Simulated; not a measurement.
{"formula": "Y11Cu4Zn9", "space_group": "Cmmm", "property": "plasma frequency and Fermi velocity", "method": {"name": "r²SCAN", "program": "The DFT code and BoltzTraP2 26.3.1", "known_error": "In our tests on 28 metals, its plasma frequencies missed the measured ones by 13% in the median and were mostly too high, most of all in the magnets Fe and FeSn, at 1.7 and 2.6 times the measured."}, "notes": ["BoltzTraP2 interpolated the bands from 536 irreducible k-points. The sums over the Fermi surface are at 300 K, without spin–orbit coupling. The plasma frequency is Drude's, unscreened. All electrons are taken to have one mean free path λ, which isn't calculated. Correlations that make electrons heavier are left out."], "values": {"plasma_frequency_eV": 2.67, "rms_fermi_velocity_1e5_m_per_s": 2.91, "resistivity_times_mean_free_path_1e-16_ohm_m2": 22.1, "lowest_plasma_frequency_eV": 1.39, "highest_plasma_frequency_eV": 4.0, "resistivity_times_mean_free_path_along_best_axis_1e-16_ohm_m2": 10.7, "resistivity_times_mean_free_path_along_worst_axis_1e-16_ohm_m2": 60.3}, "structure": {"cell": {"a": 13.854, "b": 20.821, "c": 3.575}, "sites": [["Y", "2a", 0, 0, 0], ["Y", "4g", 0.2929, 0, 0], ["Y", "4i", 0, 0.1691, 0], ["Y", "4i", 0, 0.3674, 0], ["Y", "8p", 0.2414, 0.171, 0], ["Cu", "8q", 0.1499, 0.4013, 0.5], ["Zn", "2c", 0.5, 0, 0.5], ["Zn", "8q", 0.1023, 0.2667, 0.5], ["Zn", "8q", 0.1434, 0.0712, 0.5]], "relaxed_in": "r²SCAN", "starting_structure": "a calculated one from the Alexandria database"}, "ground_state": {"method": "r²SCAN", "program": "dft", "energy_above_hull_meV_per_atom": 36, "magnetic_order": "none"}, "notes_on_the_results": {"notes": ["The plasma frequency is 4.00 eV along c, 1.87 along a and 1.39 along b, with a root mean square of 2.67. On their own k-mesh, these sums have 0.69 states per eV and atom at the Fermi level.", "The resistivity times λ is 10.7 × 10⁻¹⁶ Ω m² along c, 39.0 along a and 60.3 along b, with a harmonic mean of 22.1."]}, "run_times": {"this_property": ["r²SCAN single point with band energies, 7 runs (24 atoms, 108 k-points): from 40 s (bands at 36 k-points) to 3.1 min (bands at 320 k-points) on 16 vCPUs (Intel Xeon), summing to 15 min.", "BoltzTraP2, band interpolation and Boltzmann transport, 4 runs (24 atoms): from 3 s (16 bands, 36 irreducible k-points) to 8 s (17 bands, 536 irreducible k-points) on 4 vCPUs, summing to 17 s.", "Together these used 4.0 vCPU-hours."]}}